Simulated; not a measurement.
{"formula": "UV2Al20", "space_group": "Fd-3m", "property": "surface energy and work function", "of": {"face": "(1 1 0)", "termination": "half a plane of VAl, with 2 Al at 0.16 Å beneath it as cut"}, "method": {"name": "r²SCAN on a slab", "program": "dft", "known_error": "In our r²SCAN tests on four faces of Fe and Ni, work functions were 0.25 to 1.0 eV too low, and Fe's mean surface energy matched measurement; other magnets' are untested."}, "notes": ["The slab was started in the crystal's magnetic order, and no other was tried at the face.", "Its f electrons can settle in other orbitals than the crystal's, which isn't checked directly. In our tests that moved a metal's surface energy by about 0.1 J/m², and made an oxide's far too high.", "The surface stress is rough: in our test on one face of a metal, it went from 0.8 to 1.9 N/m with the mesh and the thickness.", "The moments are sizes, for each element's outermost atoms, however deep those lie. Each is within a sphere whose radius is about 0.4 of its atom's shortest bond, so a change in that bond at the face changes the value by that alone.", "The cut leaves half of one plane on each side, and a face that ends in a whole plane can have very different values.", "The slab is bare and stoichiometric. A learned potential (PET-OMat) chose its cut and starting positions, from which r²SCAN relaxed it. A reconstruction may have been missed, and no other thickness was tried.", "The values leave out spin–orbit coupling.", "The remaining notes are on the crystal's structure and ground state.", "A partly filled 5f shell has several states in r²SCAN, and a calculation can end in one that is up to 0.1 eV per atom above the lowest, with another gap and another ranking of the magnetic orders. In our tests, r²SCAN's volumes for metals with moments on uranium ran from 4% too small to 7% too large.", "DFT can miss strong correlation in the 5f bands of uranium, so the real states at the Fermi level may be quite different.", "r²SCAN can give a metal moments that are too large, or that the real one lacks, and can choose the wrong order."], "caution": "Some of these results are doubtful; see the notes after them.", "structure": {"origin_choice": 2, "cell": {"a": 14.365}, "sites": [["U", "8a", 0.125, 0.125, 0.125], ["V", "16d", 0.5, 0.5, 0.5], ["Al", "16c", 0, 0, 0], ["Al", "48f", 0.4877, 0.125, 0.125], ["Al", "96g", 0.0593, 0.0593, 0.3249]], "relaxed_in": "r²SCAN", "starting_structure": "a calculated one from the Materials Project", "slab": {"atoms": 138, "thickness_A": 15.2, "surface_cell": {"a": 10.16, "b": 14.36, "gamma": 90.0}}}, "values": {"surface_energy_J_per_m2": 1.38, "work_function_eV": 4.25, "tensile_surface_stress_averaged_over_directions_N_per_m": 2.2, "outer_atoms_move_out_from_slab_middle_A": {"V": 0.0, "Al": -0.35}, "moment_within_spheres_of_topmost_atoms_μB": {"U": 2.29}, "their_moment_within_spheres_in_the_crystal_μB": {"U": 2.24}}, "ground_state": {"method": "r²SCAN", "program": "dft", "energy_above_hull_meV_per_atom": 0, "magnetic_order": "antiferromagnetic"}, "notes_on_the_results": {"notes": ["Those differ slightly, which adds to the error of any difference between the runs, and can by itself fail a check.", "The cut breaks 38.4 Al–Al (2.67 to 3.06 Å), 8.2 V–Al (2.55 to 2.79 Å) and 6.9 U–Al (3.11 to 3.17 Å) bonds per nm², for the two new faces together.", "Another cut of this face gives 1.4 J/m², as the mean of its two sides.", "The remaining notes are on the crystal's structure and ground state.", "The ground state's moments on uranium are the spins alone, without the orbital moments that spin–orbit coupling brings. The real moments on uranium, and their order, may be quite different, and in many such metals they vanish."]}, "run_times": {"this_property": ["The learned potential PET-OMat, first guess at the structure, which DFT may not use (46 atoms): 10 s on 4 vCPUs (AMD EPYC).", "The learned potential PET-OMat, screening and relaxations of candidate slabs, 5 runs: from 8 s (at most 96 atoms) to 3.0 min (at most 200 atoms, 5 faces) on 16 vCPUs, summing to 6.5 min.", "r²SCAN relaxation in a fixed cell, 5 runs (spin-polarised, cell with vacuum): from 3.0 min (92 atoms, 16 k-points, 5 steps) to 19 min (138 atoms, 12 k-points, 7 steps) on 16 vCPUs (Intel Xeon), summing to 48 min.", "r²SCAN single point, 7 runs (spin-polarised): from 1.9 min (92 atoms, 36 k-points, cell with vacuum) to 19 min (138 atoms, 24 k-points, cell with vacuum) on 16 vCPUs, summing to 65 min.", "r²SCAN relaxation in a fixed cell (92 atoms, 16 k-points, spin-polarised, cell with vacuum, 4 steps): 46 min on 16 vCPUs (Intel Xeon).", "r²SCAN single point (92 atoms, 36 k-points, spin-polarised, cell with vacuum): 78 min on 16 vCPUs (Intel Xeon).", "r²SCAN single point (46 atoms, 312 k-points, spin-polarised): 1.9 h on 32 vCPUs (Intel Xeon).", "r²SCAN single point, with its SCF unconverged (46 atoms, 312 k-points, spin-polarised): 96 min on 16 vCPUs (Intel Xeon).", "Together these used 152 vCPU-hours.", "These runs were for 6 cuts of its faces together."]}}